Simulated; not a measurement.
{"formula": "Sn6SiO8", "space_group": "P6_3mc", "property": "point defect", "of": {"defect": "Si vacancy"}, "method": {"name": "r²SCAN supercell at one k-point, searched from several starting structures in PBEsol, corrected for its size, and set against HSE06's band edges", "program": "VASP 6.6.1, with our DFT code for the band edges and the permittivity, and pydefect 0.10.1 for the correction", "known_error": "This sort of defect wasn't checked systematically, but donors' levels deeper than 0.1 eV were 0.4 eV from measured ones on average, and anion vacancies' 0.6 eV; formation energies were 0.5 eV off for Schottky and Frenkel pairs, nearly all in halides, and a like calculation of neutral oxygen vacancies was 0.8 eV off."}, "notes": ["The band edges are HSE06's, by our DFT code, 2.5 eV apart. Aligned by the mean electrostatic potential, HSE06's valence-band top lies 0.29 eV below r²SCAN's, and its conduction-band bottom 0.17 eV above r²SCAN's, whose gap is 2.08 eV with the supercell's settings. These values leave out spin–orbit coupling, which narrows the ground state's gap by 0.02 eV. Unless it is said below, a deep level stays put while those edges move, so its depth changes by that edge's shift.", "Each charge's spin was chosen at a k-point that splits degenerate levels, and in PBEsol unless another came close there, so a higher one may be the true one. Only the nearest neighbours are listed, so longer bonds may be left out.", "The remaining notes are on the crystal's structure and ground state.", "The gap in r²SCAN is typically 20 to 30% too narrow, by our tests."], "caution": "Some of these results are doubtful; see the notes after them.", "values": {"stable_charges": null, "transition_levels": null, "formation_energy_with_fermi_level_at_valence_band_top_eV": null, "formation_energy_with_fermi_level_in_mid_gap_eV": null}, "structure": {"cell": {"a": 7.321, "c": 11.847}, "sites": [["Sn", "6c", 0.1723, 0.8277, 0], ["Sn", "6c", 0.4941, 0.5059, 0.2425], ["Si", "2b", "1/3", "2/3", 0.499], ["O", "2b", "1/3", "2/3", 0.3601], ["O", "2b", "1/3", "2/3", 0.9781], ["O", "6c", 0.1933, 0.8067, 0.1744], ["O", "6c", 0.4559, 0.5441, 0.546]], "relaxed_in": "r²SCAN", "starting_structure": "a measured one from the Crystallography Open Database"}, "ground_state": {"method": "r²SCAN", "program": "our DFT code", "energy_above_hull_meV_per_atom": 45, "magnetic_order": "none"}, "notes_on_the_results": {"notes": ["By its imaginary polar vibration the perfect crystal would distort at 0 K, and these numbers are for the undistorted form.", "Charges from +4 to −4 were calculated, in a supercell of 90 atoms whose images lie 11.8 Å apart. There, at one mean-value k-point, away from Γ, VASP relaxed 61 defect structures with PBEsol, and then, with r²SCAN, the best at each charge that the defect held. A relaxation stops, often at its first step in the second functional, once it is predicted to gain under 4 meV more in the first or 8 meV in the second, and that gain is counted. One that runs out of steps may have up to 50 meV left. The size correction (after Kumagai and Oba) uses a static permittivity taken as 14.3 to 16.8 by axis. In our DFT code's perturbation theory with r²SCAN a polar vibration is imaginary, at 68i cm⁻¹, so the crystal has no static permittivity of its own, and that vibration is taken as real and very soft.", "The defect's levels aren't settled, since at a charge of −2 a run didn't finish or didn't settle, and at a charge of +4, +2 and 0 the whole cell rearranged. Started from the same rearrangement, the perfect supercell falls by 0.19 eV in PBEsol, so at the search's rough settings the crystal itself isn't stable.", "The study goes on without counting those runs of the defect, so none of the numbers below is settled. Started from the distortion around one of the defect's states, the perfect supercell falls by 0.14 eV in PBEsol, and each state's energy may hold a gain of that kind. As the Fermi level rises through the gap, the defect's charge goes from +1 to −1, then −2, then −4. (+1/−1) isn't settled: at a charge of 0, a state that holds its hole may be missing. Whatever that state's energy, the charges +1 and −1 cross 0.49 eV above the valence-band top and 2.05 eV below the conduction-band bottom, so the acceptor level is at least that deep. The charge of +1 may not be stable at all, since the state at a charge of 0 may lie lower. (−1/−2) lies 0.99 eV above the valence-band top and 1.56 eV below the conduction-band bottom. (−2/−4) lies 1.64 eV above the valence-band top and 0.90 eV below the conduction-band bottom. It takes more than one electron at once (negative U), and there the charge −3 lies 0.12 eV higher with its hole self-trapped (and its self-interaction taken out).", "At a charge of −4, one Sn atom nearby moves 1.2 Å towards the site, and then has 4 O at 2.13 to 2.58 Å, while 2 other Sn atoms move 1.1 to 1.2 Å towards the site. At a charge of −2, one Sn atom nearby moves 2.1 Å towards the site, and then has 5 O at 1.99 to 2.11 Å, while one other Sn atom moves 1.2 Å towards the site. At a charge of −1, with one unpaired electron and 46% of the atoms' spin on three Sn, one Sn atom nearby moves 2.1 Å towards the site, and then has 5 O at 1.98 to 2.11 Å, while one other Sn atom moves 1.1 Å towards the site. At a charge of +1, with one unpaired electron and 43% of the atoms' spin on one Sn, one Sn atom nearby moves 1.5 Å towards the site, and then has 4 O at 2.02 to 2.10 Å, while 4 other Sn atoms move 0.8 to 1.5 Å towards the site.", "Formation energy, not settled: 3.41 eV with the Fermi level in mid-gap (3.99 eV at the valence-band top and −0.93 eV at the conduction-band bottom), under the conditions of growth that favour the defect most, with a chemical potential, counted from the element at 0 K, of −3.46 eV for Si, in equilibrium with elemental Sn, solid SiO₂ from the Materials Project and solid SnO₂ from the Materials Project. Where the energy is below zero, the defect would form until it had moved the Fermi level. These energies put the crystal 45 meV per atom above its competing phases of other formulas, so it is taken as level with them, which narrows the chemical potentials' range or fixes them.", "At a charge of −3 the defect can capture an electron from the conduction-band bottom, which frees 1.02 eV. Its luminescence isn't settled, since its levels aren't, so these numbers are only for information. The atoms then move, by 7.5 amu^½ Å in mass-weighted distance, and give 0.71 eV to phonons, so the emission peaks at 0.31 eV. Of that relaxation, 0.19 eV is the correction for the cell's size, mostly for the ions' polarisation beyond it. The motion and its forces are only those within the cell. By the forces that set off that motion, the phonons' mean energy is 46 meV, and so the Huang–Rhys factor is 16. That makes the band 0.42 eV wide at half its height in the cold, and 0.50 eV at 300 K. The two states' parabolas cross 0.03 eV up, which is the classical barrier to capture without light. Any error in HSE06's gap passes into these energies. This capture is at the level (−3/−4), 1.52 eV above the valence-band top and 1.02 eV below the conduction-band bottom. That isn't among the levels above, since the state at a charge of −3 misses being stable by 0.12 eV where it comes nearest. In that state the hole traps itself. It is shared by two Sn, which close from 3.30 to 3.15 Å and hold 31% and 19% of its orbital.", "At a charge of +4, +2, 0 and −2 at least one starting structure didn't settle, or rearranged the whole cell, and is left out. At a charge of −2 or above, the vacancy's holes can bond the anions around it in many ways. So further starting structures brought those anions together, or moved one towards the empty site. The most promising new structures, if any, were also relaxed in r²SCAN, and count where it finds them clearly lower. A still lower one isn't ruled out. The spin isn't settled, since with three unpaired electrons the charge of +1 lies only about 0.10 eV higher than with one.", "These further numbers aren't settled. States at a charge of +4, +2 and 0 aren't counted, since the whole cell rearranged. If they are counted, then by r²SCAN's own states, at +4, +3, +2, +1, 0, −1, −2, −3 and −4, without the trapped one, (+4/+2) lies 0.60 eV above the valence-band top, (+2/0) lies 0.62 eV above the valence-band top, (0/−2) lies 1.08 eV above the valence-band top and the metastable (0/−1) lies 1.17 eV above the valence-band top. A rearranged cell's energy may include the 0.19 eV that the perfect supercell gains too."]}, "run_times": {"this_property": ["Our DFT code, r²SCAN single point (30 atoms, 32 k-points): 31 s on 4 vCPUs (AMD EPYC).", "Our DFT code, HSE06 single point (30 atoms, 32 k-points): 2.9 min on 16 vCPUs (AMD EPYC).", "Our DFT code, r²SCAN single point with band energies (30 atoms, 48 k-points, bands at 4 k-points): 32 s on 4 vCPUs (AMD EPYC).", "Our DFT code, r²SCAN DFPT Γ-point phonons, permittivity and Born charges with their ground state (30 atoms, 48 k-points, further k-points of its own for the field's response): 3.8 min on 16 vCPUs (AMD EPYC).", "pydefect, finite-size charge corrections, 75 runs: 2 to 6 s each on 4 vCPUs, summing to 3.2 min.", "Its runs, timed or not, include those on the perfect crystal, and any on an element, but not those behind its hull of competing phases."]}}